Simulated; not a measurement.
{"series": "Guests making the same hops into vacancies of amorphous Cu₅₀Ta₅₀, in which only the guest changes", "guest": "K", "host": "amorphous Cu₅₀Ta₅₀", "what": "One K atom on a site of Cu or Ta, hopping into a vacancy of that site's element beside it. A real glass needn't diffuse by vacancies, which can close up, above all when it's warm.", "method": "Plane-wave PAW DFT in our DFT code, in neutral cells at the host's own lattice, with a Gaussian smearing of 0.1 eV and no vibrational terms. r²SCAN relaxed the atoms to about 0.025 eV/Å, and ran climbing-image elastic bands to 0.06, at the one k-point (¼, ¼, ¼) and without the program's default test that a top has only one unstable direction. Its energies are single points with a search for lower electronic states, on a shifted 2×2×2 mesh, with a smooth cutoff centred on 510 eV, and are extrapolated to no smearing. PBEsol and RPBE have the same structures, scaled to the host's volume in that functional, with no relaxation or search of their own, so a very low barrier can come out negative. They start from r²SCAN's state, or for a foreign guest from V to Ni afresh, with a moment on it.", "search": "The learned potential PET-MAD-S 1.6 tried 24 random vacancies, each with up to three of its nearest like atoms. 12 stayed open at both ends of a hop with a barrier, and each took its easiest such hop. r²SCAN ran 10 of them for the host's own atom, and these are among those that it confirmed. So they aren't a fair sample of all its sites, and probably favour that atom over a guest. A guest starts from that atom's band. The potential also relaxed three bowed paths for it, and r²SCAN ran the lowest that went another way, if that was about as low. Other neighbours' hops, and the vacancy's way back round the guest, weren't tried.", "definitions": "The substitution energy is that of exchanging a host atom for the guest, with both elements as reservoirs. It and the binding count from any lower state to which the host relaxed once its atom was put back (host_settled_by_eV). A vacancy's formation energy is against its own element too. The binding is positive where the guest makes the vacancy cheaper to form. The barrier is the path's top over its start. The activation over the host's own atom is the guest's barrier, less that atom's on the same hop and less the binding. An element's reference is its crystal, relaxed in each functional: body-centred cubic K; face-centred cubic Cu; body-centred cubic Ta. A rate is (kT/h) exp(−barrier/kT), with that prefactor assumed, for a guest that is already at the start. It ignores the hop back, and so is no rate of diffusion. Neighbours lie within 0.45 Å of the sum of the two covalent radii. Charges and volumes are Bader's, and are null where the program warned of unstable basins at or beside the guest, and for Be, whose charges proved erratic. Moments are Hirshfeld's, and in a host that is otherwise no magnet a small one on the cell alone may be an artefact. atoms_near lists those within 3.6 Å of the guest, by their x, y and z from it in Å. band is at the one k-point, and gives each image's distance of the guest from its start in Å, and its energy in eV. Of the other bands, an unfinished one was usually stopped as too high, so its top is no saddle, and one to no well ends under 0.05 eV below its top. band's_warnings are the program's own codes. estimated_change_at_a_relaxed_volume_eV comes from the pressures and the bulk modulus, and isn't included in any value.", "lab_check": "This missed its check. In 14 cases in glasses of metals alone, changes between guests in the main method's mean activation over the host's own atom were set against those in measured activation energies of diffusion (Hahn et al., 1987; Dörner and Mehrer, 1991; Sharma et al., 1994; Faupel et al., 2003). They were off by a mean of 0.28 eV, or 99% of their measured size, and 3 of the 6 over 0.3 eV had the right sign. No barrier, binding, substitution energy or vacancy's energy was checked by itself.", "known_errors": "Sites differ, and one guest's barriers in one host scatter by a median 60% of their mean. A missed path leaves a barrier too high. Twice as many bowed paths from another seed moved 48 barriers by a mean of 0.000 eV (0.0% of their mean size). Going from the one k-point to the mesh moved 1309 barriers of voids and vacancies by a mean of 0.05 eV (5% of their mean size), and a 3×3×3 mesh then moved 16 voids' barriers by a mean of 0.02 eV (1% of their mean size). VASP's r²SCAN, on the same structures, differed from 23 barriers by a mean of 0.005 eV (0.5% of their mean size). The test of a top's order left 13 voids' barriers unchanged, 12 of them in metallic glasses. Three more, in trial cells of nitrides, gave no comparison, as the repeat found a lower start. No larger cell was tried.", "the_host": {"cells": "3 periodic cells with no surface, chosen from four or five for a low energy and no strong Bragg peak, though so small a cell can be partly ordered or demixed. Learned potentials quenched them from the melt (NEP89, under 1 GPa, at about 2 K/ps; PET-MAD-S 1.6 at about 50 K/ps). The learned PET-MAD-S 1.6 annealed each briefly and kept whichever of 550 or more local disturbances, swaps of unlike atoms among them, lowered it, and r²SCAN relaxed it to about zero stress. Such a glass can still settle further, and a deposited film can be more porous, less pure or crystalline.", "atoms_in_a_cell": {"Cu": 50, "Ta": 50}, "in_r²SCAN_without_spin": {"density_g_cm3": 13.54, "one_cell's_rough_bulk_modulus_GPa": 190, "states_at_the_Fermi_level_per_eV_and_atom": 0.66}}, "over_the_hops": {"on_Cu_sites": {"substitution_energy_eV": {"count": 2, "mean": {"r²SCAN": 5.16, "PBEsol": 5.03, "RPBE": 5.11}, "r²SCAN's_range": [5.04, 5.28], "r²SCAN's_standard_error": 0.12, "methods'_agreement_beyond_0.05_eV": {"on_each_member's_sign": {"agree": 2, "disagree": 0}, "on_each_pair's_order": {"agree": 1, "disagree": 0}}}, "binding_to_the_vacancy_eV": {"count": 2, "mean": {"r²SCAN": 0.84, "PBEsol": 0.82, "RPBE": 0.78}, "r²SCAN's_range": [-0.18, 1.85], "r²SCAN's_standard_error": 1.01, "methods'_agreement_beyond_0.05_eV": {"on_each_member's_sign": {"agree": 2, "disagree": 0}, "on_each_pair's_order": {"agree": 1, "disagree": 0}}}, "barrier_eV": {"count": 1, "mean": {"r²SCAN": 0.18, "PBEsol": 0.24, "RPBE": 0.1}, "methods'_agreement_beyond_0.05_eV": {"on_each_member's_sign": {"agree": 1, "disagree": 0}}}, "activation_over_the_host's_own_atom_eV": {"count": 1, "mean": {"r²SCAN": -0.78, "PBEsol": -0.69, "RPBE": -0.71}, "methods'_agreement_beyond_0.05_eV": {"on_each_member's_sign": {"agree": 1, "disagree": 0}}}}, "on_Ta_sites": {"substitution_energy_eV": {"count": 2, "mean": {"r²SCAN": 4.9, "PBEsol": 4.76, "RPBE": 4.85}, "r²SCAN's_range": [4.29, 5.52], "r²SCAN's_standard_error": 0.62, "methods'_agreement_beyond_0.05_eV": {"on_each_member's_sign": {"agree": 2, "disagree": 0}, "on_each_pair's_order": {"agree": 1, "disagree": 0}}}, "binding_to_the_vacancy_eV": null, "barrier_eV": null, "activation_over_the_host's_own_atom_eV": null}}, "hops": [{"hop": 1, "cell": 1, "between_sites_of": "Cu", "no_barrier": "From both sites the guest relaxed to within 1 Å of one place, so it makes no hop between them.", "doubts": ["At the start, the guest lies over 1 Å from its place in the hop of the host's own atom."], "substitution_energy_eV": {"r²SCAN": 5.28, "PBEsol": 5.17, "RPBE": 5.16}, "binding_to_the_vacancy_eV": {"r²SCAN": 1.85, "PBEsol": 1.81, "RPBE": 1.71}, "barrier_of_the_host's_own_atom_eV": {"r²SCAN": 0.41, "PBEsol": 0.36, "RPBE": 0.22}, "vacancy's_formation_energy_with_no_guest_eV": {"r²SCAN": 1.81, "PBEsol": 1.83, "RPBE": 1.63}, "in_r²SCAN": {"with_no_vacancy": {"distance_from_the_site_Å": 0.6, "neighbours": {"Cu": {"count": 5, "shortest_Å": 2.53, "mean_Å": 2.88}, "Ta": {"count": 11, "shortest_Å": 2.86, "mean_Å": 3.37}}, "charge_e": 0.49, "volume_Å³": 13.9, "moment_μB": 0.0}, "at_the_start": {"neighbours": {"Cu": {"count": 4, "shortest_Å": 3.04, "mean_Å": 3.25}, "Ta": {"count": 13, "shortest_Å": 2.85, "mean_Å": 3.4}}, "charge_e": 0.53, "volume_Å³": 15.0, "moment_μB": 0.0, "atoms_near": "Ta 1.81 -1.36 1.72; Ta -2.87 0.51 -0.07; Ta 1.79 -1.29 -2.05; Cu -1.18 1.46 -2.39; Ta -1.51 1.69 2.08; Ta 2.64 1.50 0.69; Cu -1.28 2.81 -0.41; Ta -1.32 -1.30 -2.62; Cu 0.62 3.04 1.09; Ta 0.14 -3.34 -0.74; Cu 0.99 1.06 -3.23"}}}, {"hop": 2, "cell": 1, "between_sites_of": "Ta", "no_barrier": "From both sites the guest relaxed to within 1 Å of one place, so it makes no hop between them.", "no_binding": "The guest's places with and without the vacancy are 1.4 Å apart, so the difference between two sites might count as binding.", "doubts": ["At the start, the guest lies over 1 Å from its place in the hop of the host's own atom."], "substitution_energy_eV": {"r²SCAN": 5.52, "PBEsol": 5.33, "RPBE": 5.44}, "barrier_of_the_host's_own_atom_eV": {"r²SCAN": 0.62, "PBEsol": 0.58, "RPBE": 0.61}, "vacancy's_formation_energy_with_no_guest_eV": {"r²SCAN": 2.24, "PBEsol": 2.27, "RPBE": 2.0}, "in_r²SCAN": {"with_no_vacancy": {"distance_from_the_site_Å": 0.3, "neighbours": {"Cu": {"count": 4, "shortest_Å": 2.72, "mean_Å": 2.8}, "Ta": {"count": 10, "shortest_Å": 2.67, "mean_Å": 3.17}}, "charge_e": 0.46, "volume_Å³": 13.4, "moment_μB": 0.0}, "at_the_start": {"neighbours": {"Cu": {"count": 8, "shortest_Å": 2.7, "mean_Å": 3.17}, "Ta": {"count": 12, "shortest_Å": 3.06, "mean_Å": 3.6}}, "charge_e": 0.6, "volume_Å³": 15.3, "moment_μB": 0.0, "atoms_near": "Cu 0.58 0.19 -2.63; Cu 1.83 -1.14 1.73; Cu -0.27 0.16 2.77; Ta -2.43 1.59 0.96; Ta -2.03 1.54 -1.70; Ta 2.69 -1.33 -0.90; Cu 0.61 2.47 -2.01; Cu -0.40 -2.24 2.39; Ta 0.55 -3.26 0.18; Cu -2.48 -0.74 2.24; Cu -1.59 -2.76 -1.34; Ta -3.38 -0.90 -0.73"}}}, {"hop": 3, "cell": 2, "between_sites_of": "Ta", "no_barrier": "From both sites the guest relaxed to within 1 Å of one place, so it makes no hop between them.", "no_binding": "The guest's places with and without the vacancy are 1.9 Å apart, so the difference between two sites would count as binding.", "substitution_energy_eV": {"r²SCAN": 4.29, "PBEsol": 4.2, "RPBE": 4.27}, "barrier_of_the_host's_own_atom_eV": {"r²SCAN": 0.22, "PBEsol": 0.18, "RPBE": 0.2}, "vacancy's_formation_energy_with_no_guest_eV": {"r²SCAN": 2.41, "PBEsol": 2.34, "RPBE": 2.19}, "in_r²SCAN": {"with_no_vacancy": {"distance_from_the_site_Å": 0.6, "neighbours": {"Cu": {"count": 9, "shortest_Å": 2.57, "mean_Å": 3.07}, "Ta": {"count": 8, "shortest_Å": 3.01, "mean_Å": 3.38}}, "charge_e": 0.55, "volume_Å³": 14.2, "moment_μB": 0.0}, "at_the_start": {"neighbours": {"Cu": {"count": 8, "shortest_Å": 2.56, "mean_Å": 3.14}, "Ta": {"count": 10, "shortest_Å": 3.07, "mean_Å": 3.55}}, "charge_e": 0.59, "volume_Å³": 15.0, "moment_μB": 0.0, "atoms_near": "Cu 1.66 -1.58 1.13; Cu -0.90 2.33 0.95; Cu 1.44 1.44 1.85; Cu -1.43 1.98 -1.42; Ta -1.48 -0.46 -2.65; Ta 0.05 -2.89 -1.12; Ta -1.14 -2.57 1.72; Cu 0.52 -0.70 3.23; Ta 1.23 3.02 -0.79; Ta -2.73 -2.06 -0.67; Cu 2.78 0.90 -2.00"}}}, {"hop": 4, "cell": 3, "between_sites_of": "Cu", "doubts": ["Some of these results are doubtful; see the notes after them."], "barrier_eV": {"r²SCAN": 0.18, "PBEsol": 0.24, "RPBE": 0.1}, "end_over_start_eV": {"r²SCAN": -0.37, "PBEsol": -0.33, "RPBE": -0.52}, "substitution_energy_eV": {"r²SCAN": 5.04, "PBEsol": 4.88, "RPBE": 5.05}, "binding_to_the_vacancy_eV": {"r²SCAN": -0.18, "PBEsol": -0.17, "RPBE": -0.15}, "activation_over_the_host's_own_atom_eV": {"r²SCAN": -0.78, "PBEsol": -0.69, "RPBE": -0.71}, "barrier_of_the_host's_own_atom_eV": {"r²SCAN": 1.14, "PBEsol": 1.1, "RPBE": 0.97}, "vacancy's_formation_energy_with_no_guest_eV": {"r²SCAN": 0.45, "PBEsol": 0.48, "RPBE": 0.47}, "log10_of_the_hop's_rate_per_s": {"100 °C": {"r²SCAN": 10.5, "PBEsol": 9.7, "RPBE": 11.5, "spread": 1.8}, "400 °C": {"r²SCAN": 11.8, "PBEsol": 11.4, "RPBE": 12.4, "spread": 1.0}}, "in_r²SCAN": {"with_no_vacancy": {"distance_from_the_site_Å": 0.5, "neighbours": {"Cu": {"count": 8, "shortest_Å": 2.64, "mean_Å": 2.96}, "Ta": {"count": 7, "shortest_Å": 2.73, "mean_Å": 3.2}}, "charge_e": 0.48, "volume_Å³": 13.5, "moment_μB": 0.0}, "at_the_start": {"neighbours": {"Cu": {"count": 7, "shortest_Å": 2.64, "mean_Å": 2.89}, "Ta": {"count": 7, "shortest_Å": 2.74, "mean_Å": 3.19}}, "charge_e": 0.45, "volume_Å³": 13.4, "moment_μB": 0.0, "atoms_near": "Cu 1.73 1.42 1.39; Cu -1.07 -2.34 0.72; Cu -0.43 0.54 -2.59; Ta 1.98 -1.50 1.15; Cu 1.68 1.88 -1.20; Ta -2.66 -0.20 -0.90; Ta -1.84 0.39 2.14; Cu 0.57 -0.25 2.93; Ta 1.66 -1.08 -2.28; Cu -0.85 -2.41 -1.75; Ta -0.75 2.88 -0.98; Cu -2.50 2.12 0.64"}, "at_the_top": {"neighbours": {"Cu": {"count": 6, "shortest_Å": 2.46, "mean_Å": 2.96}, "Ta": {"count": 11, "shortest_Å": 2.61, "mean_Å": 3.48}}, "charge_e": 0.49, "volume_Å³": 14.0, "moment_μB": 0.0, "atoms_near": "Cu -1.63 -1.22 1.37; Cu -1.85 -1.16 -1.40; Ta 1.70 -0.20 1.98; Cu -0.77 1.81 -1.78; Ta 1.67 0.87 -1.99; Ta -2.97 1.19 -0.19; Cu -0.37 -0.41 -3.26; Ta 3.07 -1.19 -0.40; Cu 1.10 2.52 1.89; Cu 1.34 3.08 -0.59; Ta -1.83 1.46 2.52; Ta 0.44 -3.41 0.99"}, "moving_most_across_the_top": "the guest", "at_the_end": {"neighbours": {"Cu": {"count": 5, "shortest_Å": 2.56, "mean_Å": 2.93}, "Ta": {"count": 11, "shortest_Å": 2.74, "mean_Å": 3.38}}, "charge_e": 0.48, "volume_Å³": 14.1, "moment_μB": 0.0}, "jump_Å": 2.32, "neighbours_left_behind": 6, "other_atoms_that_moved_over_1_Å": ["Ta 1.3"], "band": [[0.0, 0.0], [0.2, 0.04], [0.5, 0.08], [1.0, 0.18], [1.5, 0.24], [2.0, 0.14], [2.3, -0.13], [2.3, -0.17]], "moved_with_spin": false, "rise_in_the_cell's_pressure_from_start_to_top_GPa": 0.53, "estimated_change_at_a_relaxed_volume_eV": {"barrier": -0.02}}, "notes_on_the_results": {"doubts": ["At the end, the guest lies over 1 Å from its place in the hop of the host's own atom."]}}], "run_times": ["r²SCAN relaxations and elastic bands in our DFT code, for a hop into a vacancy, 3 runs (99 atoms): 32 to 36 s each on one H200.", "searches for lower electronic states, and single points in r²SCAN, PBEsol and RPBE, in our DFT code, 6 runs (99 to 100 atoms): 49 to 163 s each on one H200.", "a search for paths on the learned potential PET-MAD-S 1.6, 4 runs (99 atoms): 39 to 506 s each on 4 vCPUs (AMD EPYC).", "r²SCAN relaxations and elastic bands in our DFT code, for a hop into a vacancy, 5 runs (99 atoms): 17 to 46 s each on one H100.", "searches for lower electronic states, and single points in r²SCAN, PBEsol and RPBE, in our DFT code, 9 runs (99 to 100 atoms): 53 to 145 s each on one H100.", "r²SCAN relaxations in our DFT code, of a guest on the host's site, 4 runs (100 atoms): 219 to 483 s each on 8 vCPUs (AMD EPYC, Intel Xeon).", "r²SCAN relaxation of an element's crystal in our DFT code, 3 runs (1 atoms): 8 to 11 s each on 8 vCPUs (AMD EPYC).", "PBEsol relaxation of an element's crystal in our DFT code, 3 runs (1 atoms): 7 to 8 s each on 8 vCPUs (AMD EPYC).", "RPBE relaxation of an element's crystal in our DFT code, 3 runs (1 atoms): 8 to 9 s each on 8 vCPUs (AMD EPYC)."]}